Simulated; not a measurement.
{"formula": "Ag2In2TeSe3", "space_group": "C2", "property": "point defect", "of": {"defect": "In on Ag's site"}, "method": {"name": "r²SCAN+rVV10 supercell at one k-point, searched from several starting structures in PBEsol, corrected for its size, and set against HSE06's band edges", "program": "VASP 6.6.1, with our DFT code for the band edges and the permittivity, and pydefect 0.10.1 for the correction"}, "notes": ["Charges from +2 to 0 were calculated, in a supercell of 48 atoms whose images lie 11.5 Å apart. There, at one mean-value k-point, away from Γ, VASP relaxed twelve defect structures with PBEsol, and then, with r²SCAN+rVV10, the best at each charge that the defect held. A relaxation stops, often at its first step in the second functional, once it is predicted to gain under 4 meV more in the first or 8 meV in the second, and that gain is counted. One that runs out of steps may have up to 50 meV left. The size correction (after Kumagai and Oba) uses a static permittivity of 10.2 to 10.9 by axis, from our DFT code's perturbation theory with r²SCAN. That functional gives this crystal a direct gap of only 0.44 eV, so the permittivity is a rough one, from a coarse k-mesh that avoids the points of high symmetry.", "Only the nearest neighbours are listed, so longer bonds may be left out.", "The remaining notes are on the crystal's structure and ground state.", "r²SCAN+rVV10 puts Cu's and Ag's filled d levels too high, so such a compound's gap is typically 0.6 to 1.1 eV too narrow, and can close."], "caution": "Some of these results are doubtful; see the notes after them.", "structure": {"cell": {"a": 13.485, "b": 6.165, "c": 6.248, "beta": 116.81}, "sites": [["Ag", "4c", 0.1331, 0, 0.8679], ["In", "4c", 0.1272, 0.5196, 0.3848], ["Te", "2a", 0, 0.2526, 0], ["Se", "2b", 0, 0.7603, 0.5], ["Se", "4c", 0.2507, 0.2659, 0.7412]], "relaxed_in": "r²SCAN+rVV10", "starting_structure": "a calculated one from the Open Quantum Materials Database"}, "values": {"host_band_gap_eV": 0.93, "stable_charges": [2, 1, 0], "further_charges_may_be_stable": true, "transition_levels": [{"charges": "+2/+1", "above_valence_band_eV": 0.88, "below_conduction_band_eV": 0.05, "kind": "shallow donor"}, {"charges": "+1/0", "above_valence_band_eV": 0.89, "below_conduction_band_eV": 0.03}], "formation_energy_with_fermi_level_at_valence_band_top_eV": {"+2": -0.53, "+1": 0.35, "0": 1.24}, "formation_energy_with_fermi_level_in_mid_gap_eV": 0.39, "growth_for_these_energies": {"favours_the_defect": "most", "chemical_potentials_from_elements_at_0_K_eV": {"In": -0.81, "Ag": 0.0}, "in_equilibrium_with": ["the phases into which the crystal would decompose, in its place", "elemental Ag", "solid AgInTe₂ from the Materials Project", "solid Ag₂Te from our own calculations"]}, "opposite_growth": {"chemical_potentials_from_elements_at_0_K_eV": {"In": -1.18, "Ag": -0.12}, "in_equilibrium_with": ["the phases into which the crystal would decompose, in its place", "elemental Te", "solid AgInTe₂ from the Materials Project", "solid Ag₂Te from our own calculations"], "adds_to_formation_energy_eV": 0.25}}, "ground_state": {"method": "r²SCAN+rVV10", "program": "our DFT code", "energy_above_hull_meV_per_atom": 8, "magnetic_order": "none"}, "notes_on_the_results": {"notes": ["Aligned by the mean electrostatic potential, HSE06's valence-band top lies 0.32 eV below r²SCAN+rVV10's, and its conduction-band bottom 0.22 eV above r²SCAN+rVV10's, whose gap is 0.39 eV with the supercell's settings. These values leave out spin–orbit coupling, which narrows the ground state's gap by 0.08 eV. Unless it is said below, a deep level stays put while those edges move, so its depth changes by that edge's shift.", "The level (+2/+1) is shallow: no deeper state of its electron was found by a search that began in PBEsol, and a hydrogen-like model with a calculated band mass of 0.09 free-electron masses binds it by roughly 0.045 eV.", "At a charge of +2, it has 3 Se at 2.63 Å and 1 Te at 2.77 Å, where Ag had 3 Se at 2.64 Å and 1 Te at 2.77 Å. At a charge of 0, it has 3 Se at 2.88 to 2.92 Å, 1 Ag at 3.20 Å, 1 Te at 3.34 Å and 1 In at 3.51 Å, where Ag had 3 Se at 2.64 Å and 1 Te at 2.77 Å, and lies 1.0 Å off the site.", "These energies put the crystal 8 meV per atom above its competing phases of other formulas, which is within the functional's error, so it is taken as level with them, which narrows the chemical potentials' range or fixes them.", "No run was made at a negative charge, since the search stops where PBEsol shows no level of the defect's own for more electrons, so such a state isn't ruled out.", "With the Fermi level less than 0.27 eV above the valence-band top its energy is below zero, so it would form until it had pushed the Fermi level back."], "on_the_method": {"known_error": "This sort of defect wasn't checked systematically, but donors' levels deeper than 0.1 eV were 0.4 eV from measured ones on average, and anion vacancies' 0.6 eV; formation energies were 0.5 eV off for Schottky and Frenkel pairs, nearly all in halides, and a like calculation of neutral oxygen vacancies was 0.8 eV off."}}, "run_times": {"this_property": ["Our DFT code, r²SCAN single point, 2 runs (8 atoms): 10 s (36 k-points) and 22 s (180 k-points) on 4 vCPUs (AMD EPYC).", "Our DFT code, r²SCAN single point with band energies (8 atoms, 96 k-points, bands at 180 k-points): 14 s on 16 vCPUs (AMD EPYC).", "Our DFT code, r²SCAN single point with band energies, 3 runs (8 atoms, 96 k-points): from 13 s (bands at 6 k-points) to 16 s (bands at 15 k-points) on 4 vCPUs (AMD EPYC), summing to 43 s.", "Our DFT code, HSE06 single point with band energies (8 atoms, 75 k-points, bands at 1 k-point): 2.5 min on 16 vCPUs (AMD EPYC).", "Our DFT code, HSE06 single point (8 atoms, 75 k-points): 1.9 min on 16 vCPUs (AMD EPYC).", "Our DFT code, r²SCAN single point with band energies (8 atoms, 75 k-points, bands at 4 k-points): 13 s on 4 vCPUs (AMD EPYC).", "Our DFT code, r²SCAN DFPT permittivity and Born charges with their ground state (8 atoms, 32 k-points): 1.9 min on 16 vCPUs (AMD EPYC).", "Our DFT code, r²SCAN DFPT Γ-point phonons with their ground state (8 atoms, 32 k-points): 12 min on 16 vCPUs (AMD EPYC).", "pydefect, finite-size charge corrections, 12 runs: 1 to 4 s each on 4 vCPUs, summing to 28 s.", "Its runs, timed or not, include those on the perfect crystal, and any on an element, but not those behind its hull of competing phases."]}}